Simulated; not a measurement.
{"formula": "Ca2AsI", "space_group": "R-3m", "property": "electric field gradients and quadrupole couplings", "method": {"name": "r²SCAN+rVV10", "program": "dft", "known_error": "In our tests on 74 crystals, 83 quadrupole couplings of various elements lay typically 10% from the measured ones, and within 25% four times in five, though small ones can be far off."}, "notes": ["The gradients are for atoms at rest. Vzz is the tensor's principal value of largest size. A coupling is the size of eQVzz/h, for the isotope's tabulated quadrupole moment Q (Stone, IAEA, INDC(NDS)-0833, 2021).", "Spin–orbit coupling is left out, which can move the gradients at and beside I. In our tests it moved some heavy elements' by next to nothing, and Bi's in Bi₂Se₃ by over half.", "The remaining notes are on the crystal's structure and ground state.", "The gap in r²SCAN+rVV10 is typically 20 to 30% too narrow, by our tests."], "values": {"sites": {"Ca": {"Vzz_1e21_V_per_m2": 1.66, "asymmetry": 0.0, "isotope": "43Ca", "quadrupole_coupling_size_MHz": 1.63, "highest_NQR_line_MHz": 0.35}, "As": {"Vzz_1e21_V_per_m2": 3.15, "asymmetry": 0.0, "isotope": "75As", "quadrupole_coupling_size_MHz": 23.7, "highest_NQR_line_MHz": 11.8}, "I": {"Vzz_1e21_V_per_m2": 2.07, "asymmetry": 0.0, "Vzz_axis": "along c", "isotope": "127I", "quadrupole_coupling_size_MHz": 34.4, "highest_NQR_line_MHz": 10.3}}}, "structure": {"cell": {"a": 4.361, "c": 22.166}, "sites": [["Ca", "6c", 0, 0, 0.2683], ["As", "3a", 0, 0, 0], ["I", "3b", 0, 0, 0.5]], "relaxed_in": "r²SCAN+rVV10", "starting_structure": "a measured one from the Crystallography Open Database"}, "ground_state": {"method": "r²SCAN+rVV10", "program": "dft", "energy_above_hull_meV_per_atom": 0, "magnetic_order": "none"}, "notes_on_the_results": {"notes": ["By Löwdin's projections, I's p orbital along the axis of Vzz holds 1.78 electrons, and the two across it 1.82 each on average. These counts move charge from anions to cations, so they compare only between sites with like neighbours, and to about 0.03 electron. In our tests an imbalance of under 0.2 electron followed the gradient poorly."]}, "run_times": {"this_property": ["r²SCAN+rVV10 single point with electric field gradients (4 atoms, 392 k-points): 7 s on 4 vCPUs (AMD EPYC).", "r²SCAN+rVV10 single point (4 atoms, 392 k-points): 7 s on 4 vCPUs (AMD EPYC).", "Together these used 56 vCPU-seconds."]}}